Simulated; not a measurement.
{"formula": "Cd3Se2S", "space_group": "Cc", "property": "effective masses", "method": {"name": "r²SCAN+rVV10 without spin–orbit coupling or phonons, as the bare bands' conductivity masses, averaged over each edge's carriers at 300 K", "program": "The DFT code and BoltzTraP2 26.3.1", "known_error": "In our tests against HSE06 with spin–orbit coupling, r²SCAN's mean masses were 8% off for the electrons of 12 semiconductors and 13% off for the holes of nine, which were mostly too light."}, "notes": ["A carrier's mass is the harmonic mean over directions.", "The distance to the next band is the least at one k-point, among the states within 0.1 eV of the edge.", "The remaining notes are on the crystal's structure and ground state.", "The gap in r²SCAN+rVV10 is typically 20 to 30% too narrow, by our tests."], "values": {"electron_mass_mₑ": 0.12, "electron_masses_by_direction_mₑ": {"at 8° from c": 0.12, "at 8° from the normal to the bc plane": 0.12, "along b": 0.12}, "electron_density_of_states_mass_mₑ": 0.11, "effective_density_of_conduction_states_at_300_K_per_cm3": 9.6e+17, "conduction_bottom_at": "Γ", "distance_to_the_next_conduction_band_eV": 1.73, "hole_mass_mₑ": 0.81, "hole_masses_by_direction_mₑ": {"at 3° from the normal to the ab plane": 0.63, "at 3° from a": 0.92, "along b": 0.97}, "hole_density_of_states_mass_mₑ": 1.6, "effective_density_of_valence_states_at_300_K_per_cm3": 5.2e+19, "valence_top_at": "Γ", "distance_to_the_next_valence_band_eV": 0.0}, "structure": {"cell": {"a": 7.368, "b": 12.767, "c": 7.364, "beta": 109.43}, "sites": [["Cd", "4a", 0, 0.078, 0], ["Cd", "4a", 0.0026, 0.2439, 0.5122], ["Cd", "4a", 0.0157, 0.4164, 0.0129], ["Se", "4a", 0.3803, 0.084, 0.1331], ["Se", "4a", 0.3815, 0.2523, 0.6328], ["S", "4a", 0.381, 0.4186, 0.1337]], "relaxed_in": "r²SCAN+rVV10", "starting_structure": "a calculated one from the Alexandria database"}, "ground_state": {"method": "r²SCAN+rVV10", "program": "dft", "energy_above_hull_meV_per_atom": 3, "magnetic_order": "none"}, "run_times": {"this_property": ["r²SCAN+rVV10 single point with band energies, 6 runs (12 atoms, 3×3×3 k-mesh): from 20 s (bands at 63 k-points) to 2.9 min (bands at 320 k-points) on 16 vCPUs, summing to 6.9 min.", "BoltzTraP2, band interpolation and Boltzmann transport (12 atoms, 5 bands, 712 irreducible k-points): 23 s on 4 vCPUs (AMD EPYC).", "Together these used 1.9 vCPU-hours."]}}